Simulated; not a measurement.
{"formula": "Mg2IrGa3", "space_group": "P6_3/mmc", "property": "plasma frequency and Fermi velocity", "method": {"name": "r²SCAN", "program": "The DFT code and BoltzTraP2 26.3.1", "known_error": "In our tests on 28 metals, its plasma frequencies missed the measured ones by 13% in the median and were mostly too high, most of all in the magnets Fe and FeSn, at 1.7 and 2.6 times the measured."}, "notes": ["BoltzTraP2 interpolated the bands from 222 irreducible k-points. The sums over the Fermi surface are at 300 K, without spin–orbit coupling. The plasma frequency is Drude's, unscreened. All electrons are taken to have one mean free path λ, which isn't calculated. Correlations that make electrons heavier are left out."], "structure": {"cell": {"a": 5.157, "c": 8.516}, "sites": [["Mg", "4f", "1/3", "2/3", 0.0536], ["Ir", "2a", 0, 0, 0], ["Ga", "6h", 0.833, 0.666, 0.25]], "relaxed_in": "r²SCAN", "starting_structure": "a calculated one from the Alexandria database"}, "values": {"plasma_frequency_eV": 4.95, "rms_fermi_velocity_1e5_m_per_s": 6.92, "resistivity_times_mean_free_path_1e-16_ohm_m2": 14.7, "lowest_plasma_frequency_eV": 4.53, "highest_plasma_frequency_eV": 5.69, "resistivity_times_mean_free_path_along_best_axis_1e-16_ohm_m2": 11.8, "resistivity_times_mean_free_path_along_worst_axis_1e-16_ohm_m2": 16.7}, "ground_state": {"method": "r²SCAN", "program": "dft", "energy_above_hull_meV_per_atom": 13, "magnetic_order": "none"}, "notes_on_the_results": {"notes": ["The plasma frequency is 4.53 eV in the ab plane and 5.69 along c, with a root mean square of 4.95. On their own k-mesh, these sums have 0.32 states per eV and atom at the Fermi level.", "The resistivity times λ is 16.7 × 10⁻¹⁶ Ω m² in the ab plane and 11.8 along c, with a harmonic mean of 14.7."]}, "run_times": {"this_property": ["r²SCAN single point with band energies (12 atoms, 320 k-points, bands at 48 k-points): 14 s on 4 vCPUs (AMD EPYC).", "r²SCAN single point with band energies, 4 runs (12 atoms, 320 k-points): from 9 s (bands at 105 k-points) to 21 s (bands at 320 k-points) on 16 vCPUs (AMD EPYC), summing to 60 s.", "BoltzTraP2, band interpolation and Boltzmann transport, 3 runs (12 atoms, 5 bands): from 7 s (48 irreducible k-points) to 9 s (105 irreducible k-points) on 4 vCPUs, summing to 24 s.", "Together these used 19 vCPU-minutes."]}}